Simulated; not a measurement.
{"formula": "LaYSe2", "space_group": "R-3m", "property": "orbital make-up of the electronic states", "method": {"name": "r²SCAN+rVV10, with Löwdin's projections of the states", "program": "our DFT code", "known_error": "In our tests on 61 crystals, our DFT code and VASP agreed within 0.05 eV on a centre and 1 point on a share nine times in ten, but another choice of orbitals often changes a share by 10 to 60% of itself, and typically moves a centre by 0.1 eV, or by 0.3 for an early metal's d and 0.7 for a metal's p."}, "notes": ["Our DFT code projects the states on free atoms' orbitals, made orthogonal by Löwdin's method, and our own script averages over energy, so counts and shares are approximate.", "A shell's centre is the mean energy of the middle 80% of its filled states, over all its element's atoms, and its marks are the means around their 10% and 90% points. Its count includes its share of the bonds, so a formally empty shell has one too.", "Energies are from the Fermi level, and states are counted down to −12 eV, or −17 for La 5d, Y 4d and Se 4p. A shell may have gaps between its marks, so its centre is a mean and needn't be a level. Weight in a distant band can pull a mark far out, and the centre too.", "Densities of states are of both spins, and are converged to about 5%, except beside narrow peaks and in dips. Those at the Fermi level are averaged over about 0.1 eV, so beside a steep edge they take in its tail.", "The rest of the states lies in shells that aren't named, such as most elements' outer s, or in no orbital, as between the atoms. Most metals' empty p shells aren't projected on, so their neighbours' counts and shares take in part of that weight.", "The d shells of La and Y are wide enough to take in part of the neighbours' states, so their weight in the filled states and at the Fermi level can be too high.", "The f shell of La is empty in the free atom, so its count is mixed in from other states, and its weight in the filled states and at the Fermi level depends much on the projection.", "These states are calculated without spin–orbit coupling, which would split Se 4p."], "structure": {"cell": {"a": 4.137, "c": 20.859}, "sites": [["La", "3a", 0, 0, 0], ["Y", "3b", 0, 0, 0.5], ["Se", "6c", 0, 0, 0.2434]], "relaxed_in": "r²SCAN+rVV10", "starting_structure": "a calculated one from the Alexandria database"}, "values": {"filled_shells": {"La 5d": {"electrons_per_atom": 2.2, "centre_eV": null, "lower_mark_eV": null, "upper_mark_eV": -0.3}, "La 4f": {"electrons_per_atom": 0.2, "centre_eV": -2.2, "lower_mark_eV": -5.1, "upper_mark_eV": -0.1}, "Y 4d": {"electrons_per_atom": 2.1, "centre_eV": null, "lower_mark_eV": null, "upper_mark_eV": -0.3}, "Se 4p": {"electrons_per_atom": 4.5, "centre_eV": -4.85, "lower_mark_eV": -6.0, "upper_mark_eV": -4.0}}, "states_at_the_fermi_level_per_eV_per_atom": 0.52, "mean_states_per_eV_per_atom_in_ranges_from_the_fermi_level": {"−1.5 to 0 eV": 0.31, "−0.3 to 0 eV": 0.49, "0 to 0.3 eV": 0.58, "0 to 1.5 eV": 0.99}, "shares_at_the_fermi_level_percent": {"La 5d": 42, "Y 4d": 33, "La 4f": 11, "Se 4p": 7, "the rest": 7}, "states_at_the_fermi_level_per_eV_per_atom_of_its_element": {"La 5d": 0.87, "La 4f": 0.23, "Y 4d": 0.68, "Se 4p": 0.074}}, "ground_state": {"method": "r²SCAN+rVV10", "program": "our DFT code", "energy_above_hull_meV_per_atom": 0, "magnetic_order": "none"}, "notes_on_the_results": {"notes": ["Part of La 5d lies far down, among the s bands, which pull its lower mark down to −9.7 eV, and can pull its centre too, which comes out at −3.30 eV, so neither is given as a value.", "Part of Y 4d lies far down, among the s bands, which pull its lower mark down to −10.4 eV, and can pull its centre too, which comes out at −3.79 eV, so neither is given as a value.", "Within 1.5 eV of the Fermi level the density of states, per eV and atom and averaged over about 0.1 eV, is highest (3.32) at the upper end of that range. Within 1.5 eV of the Fermi level it is lowest (0.13) at the lower end of that range."]}, "run_times": {"this_property": ["Our DFT code, r²SCAN+rVV10 single point with density of states (4 atoms, 10×10×10 k-mesh, 19×19×19 k-mesh for the density of states): 11 s on 16 vCPUs (AMD EPYC)."]}}